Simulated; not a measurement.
{"formula": "MgIn2O4", "space_group": "Imma", "property": "infrared spectrum", "method": {"name": "r²SCAN, from the harmonic vibrations at Γ and the Born charges", "program": "dft", "known_error": "In our tests of r²SCAN on 200 measured infrared and Raman lines of 41 crystals, half of the frequencies were within 1.6% and nine in ten within 7%, soft ones worst, but no intensity was compared with a measurement."}, "notes": ["By symmetry, the optical modes are 5Ag + 2B1g + 4B2g + 4B3g, seen in Raman spectra alone; 8B1u + 6B2u + 6B3u, seen in infrared spectra alone; and 4Au, seen in neither.", "Only a few kinds of bond are examined in naming a mode's motion, so it may also stretch others.", "The lines are at their harmonic, transverse frequencies. Stability away from Γ wasn't calculated. Intensities are areas, averaged over directions and for a mole of the formula as it's written. A relative one has the largest as 100, and is null where symmetry forbids the line. Brackets give the direction of the field that is absorbed. Only the main shares of the kinetic energy are given.", "The remaining notes are on the crystal's structure and ground state.", "The gap of an oxide of Zn, Cd, In or tetravalent Sn in r²SCAN is often half the real one."], "values": {"infrared_active_lines": 20, "strongest_line_cm-1": 375, "its_intensity_km_per_mol": 1124, "total_intensity_km_per_mol": 4407, "highest_polar_longitudinal_frequency_cm-1": 656, "lines": [{"frequency_cm-1": 111, "symmetry": "B2u (∥ b)", "relative_intensity": 0, "raman_active": false, "kinetic_energy": "In 82%"}, {"frequency_cm-1": 113, "symmetry": "Au", "relative_intensity": null, "raman_active": false, "kinetic_energy": "In 86%"}, {"frequency_cm-1": 130, "symmetry": "B2u (∥ b)", "relative_intensity": 0, "raman_active": false, "kinetic_energy": "In 88%"}, {"frequency_cm-1": 131, "symmetry": "B3g", "relative_intensity": null, "raman_active": true, "kinetic_energy": "In 88%"}, {"frequency_cm-1": 141, "symmetry": "Ag", "relative_intensity": null, "raman_active": true, "kinetic_energy": "In 89%"}, {"frequency_cm-1": 142, "symmetry": "B1u (∥ c)", "relative_intensity": 3, "raman_active": false, "kinetic_energy": "In 79%"}, {"frequency_cm-1": 149, "symmetry": "B2g", "relative_intensity": null, "raman_active": true, "kinetic_energy": "In 90%"}, {"frequency_cm-1": 157, "symmetry": "B3u (∥ a)", "relative_intensity": 0, "raman_active": false, "kinetic_energy": "In 46%, Mg 36%, O 17%"}, {"frequency_cm-1": 167, "symmetry": "B3u (∥ a)", "relative_intensity": 9, "raman_active": false, "kinetic_energy": "In 41%, O 33%, Mg 26%"}, {"frequency_cm-1": 216, "symmetry": "B1u (∥ c)", "relative_intensity": 1, "raman_active": false, "kinetic_energy": "In 79%"}, {"frequency_cm-1": 261, "symmetry": "B1g", "relative_intensity": null, "raman_active": true, "kinetic_energy": "O 100%", "motion": "stretches Mg–O"}, {"frequency_cm-1": 273, "symmetry": "Au", "relative_intensity": null, "raman_active": false, "kinetic_energy": "Mg 87%"}, {"frequency_cm-1": 292, "symmetry": "B2g", "relative_intensity": null, "raman_active": true, "kinetic_energy": "O 97%"}, {"frequency_cm-1": 321, "symmetry": "Ag", "relative_intensity": null, "raman_active": true, "kinetic_energy": "O 98%"}, {"frequency_cm-1": 326, "symmetry": "B3u (∥ a)", "relative_intensity": 37, "raman_active": false, "kinetic_energy": "Mg 43%, O 39%, In 18%", "motion": "stretches Mg–O"}, {"frequency_cm-1": 328, "symmetry": "B3g", "relative_intensity": null, "raman_active": true, "kinetic_energy": "O 99%", "motion": "stretches In–O"}, {"frequency_cm-1": 331, "symmetry": "B1u (∥ c)", "relative_intensity": 10, "raman_active": false, "kinetic_energy": "Mg 42%, In 41%, O 17%"}, {"frequency_cm-1": 347, "symmetry": "B1g", "relative_intensity": null, "raman_active": true, "kinetic_energy": "O 100%", "motion": "stretches In–O"}, {"frequency_cm-1": 351, "symmetry": "B2u (∥ b)", "relative_intensity": 0, "raman_active": false, "kinetic_energy": "Mg 67%, In 28%"}, {"frequency_cm-1": 357, "symmetry": "B3u (∥ a)", "relative_intensity": 5, "raman_active": false, "kinetic_energy": "O 59%, Mg 26%, In 16%", "motion": "stretches Mg–O"}, {"frequency_cm-1": 360, "symmetry": "Au", "relative_intensity": null, "raman_active": false, "kinetic_energy": "O 90%", "motion": "stretches Mg–O"}, {"frequency_cm-1": 369, "symmetry": "B1u (∥ c)", "relative_intensity": 62, "raman_active": false, "kinetic_energy": "O 52%, Mg 37%", "motion": "stretches Mg–O"}, {"frequency_cm-1": 375, "symmetry": "B2u (∥ b)", "relative_intensity": 100, "raman_active": false, "kinetic_energy": "O 73%", "motion": "stretches In–O and Mg–O"}, {"frequency_cm-1": 380, "symmetry": "B3u (∥ a)", "relative_intensity": 29, "raman_active": false, "kinetic_energy": "Mg 60%, O 40%", "motion": "stretches Mg–O"}, {"frequency_cm-1": 409, "symmetry": "B2u (∥ b)", "relative_intensity": 7, "raman_active": false, "kinetic_energy": "O 90%", "motion": "stretches In–O"}, {"frequency_cm-1": 422, "symmetry": "B1u (∥ c)", "relative_intensity": 9, "raman_active": false, "kinetic_energy": "Mg 90%", "motion": "stretches Mg–O"}, {"frequency_cm-1": 422, "symmetry": "B2g", "relative_intensity": null, "raman_active": true, "kinetic_energy": "O 97%"}, {"frequency_cm-1": 444, "symmetry": "Ag", "relative_intensity": null, "raman_active": true, "kinetic_energy": "O 95%", "motion": "stretches In–O"}, {"frequency_cm-1": 450, "symmetry": "B3g", "relative_intensity": null, "raman_active": true, "kinetic_energy": "O 91%", "motion": "stretches In–O"}, {"frequency_cm-1": 469, "symmetry": "B1u (∥ c)", "relative_intensity": 0, "raman_active": false, "kinetic_energy": "O 95%"}, {"frequency_cm-1": 472, "symmetry": "Au", "relative_intensity": null, "raman_active": false, "kinetic_energy": "O 97%", "motion": "stretches In–O"}, {"frequency_cm-1": 536, "symmetry": "B2g", "relative_intensity": null, "raman_active": true, "kinetic_energy": "O 96%", "motion": "stretches In–O"}, {"frequency_cm-1": 538, "symmetry": "B1u (∥ c)", "relative_intensity": 46, "raman_active": false, "kinetic_energy": "O 92%", "motion": "stretches In–O"}, {"frequency_cm-1": 539, "symmetry": "B3u (∥ a)", "relative_intensity": 50, "raman_active": false, "kinetic_energy": "O 92%", "motion": "stretches In–O"}, {"frequency_cm-1": 542, "symmetry": "Ag", "relative_intensity": null, "raman_active": true, "kinetic_energy": "O 97%", "motion": "stretches In–O"}, {"frequency_cm-1": 543, "symmetry": "B2u (∥ b)", "relative_intensity": 25, "raman_active": false, "kinetic_energy": "O 92%", "motion": "stretches In–O"}, {"frequency_cm-1": 574, "symmetry": "B3g", "relative_intensity": null, "raman_active": true, "kinetic_energy": "O 98%", "motion": "stretches In–O"}, {"frequency_cm-1": 648, "symmetry": "B1u (∥ c)", "relative_intensity": 0, "raman_active": false, "kinetic_energy": "O 99%", "motion": "stretches In–O"}, {"frequency_cm-1": 666, "symmetry": "Ag", "relative_intensity": null, "raman_active": true, "kinetic_energy": "O 100%", "motion": "stretches In–O"}]}, "structure": {"cell": {"a": 6.241, "b": 6.357, "c": 8.847}, "sites": [["Mg", "4c", 0.25, 0.25, 0.25], ["In", "4a", 0, 0, 0], ["In", "4e", 0, 0.25, 0.6308], ["O", "8h", 0, 0.0241, 0.2428], ["O", "8i", 0.2358, 0.25, 0.0119]], "relaxed_in": "r²SCAN", "starting_structure": "a calculated one from the Materials Project"}, "ground_state": {"method": "r²SCAN", "program": "dft", "energy_above_hull_meV_per_atom": 33, "magnetic_order": "none"}, "notes_on_the_results": {"notes": ["The Born charges, as means over directions and each element's atoms, are 2.16 for Mg, 3.13 for In and −2.10 for O. A line's dipole needn't follow from the mean Born charges, since their principal values run from −2.67 to −1.70 for O."]}, "run_times": {"this_property": ["r²SCAN DFPT Γ-point phonons, permittivity and Born charges with their ground state (14 atoms, 108 k-points, further k-points of its own for the field's response): 5 s on one H100 GPU."]}}